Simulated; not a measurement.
{"property": "capture of carriers at a defect's level", "host": "zinc-blende GaAs", "formula": "GaAs", "space_group": "F-43m", "defect": "Si on a site of As next to a vacancy of Ga", "symbol": "Si_As–v_Ga", "level": "(-2/-3)", "series": ["Capture at the levels of Si_As–v_Ga in zinc-blende GaAs", "Capture at the (-2/-3) level of Si_As in zinc-blende GaAs, alone and with a neighbouring defect", "Capture at the (-2/-3) level of v_Ga in zinc-blende GaAs, alone and with a neighbouring defect"], "method": "Every value is calculated by DFT, and not measured, in our plane-wave PAW DFT code. Each is under its method's name: the screened hybrid HSE06; DD-r²SCAN, which is r²SCAN with a share of 1/ε∞ = 0.086 of unscreened exact exchange; the middle-range hybrid HISS; or plain r²SCAN, whose gap is too narrow. The cell has 216 sites, on r²SCAN's lattice, with one mean-value k-point and smooth cutoffs centred on 300 eV (HSE06 and HISS) and 360 eV (DD-r²SCAN and r²SCAN). The defect's runs and the band edges take large frozen cores for As. Each charge's start came from a search of many sites, shapes and spins in r²SCAN and HSE06, on an earlier build. HSE06 relaxed those starts. To find two states that a downhill path joins, one charge's structure is then given the other charge and relaxed. Each method relaxed both states at those spins, and followed each along the line through the minima, with closed shells kept unpolarised. Lower electronic states were searched for at both minima's structures, and not at the other points. The points take a looser SCF tolerance than the default, which moved a test's energy by under 0.2 meV. Where the carrier leaves its orbital on the defect, the difference of the two curves is extended as a straight line. Levels have Kumagai and Oba's correction (Phys. Rev. B 89, 195205), and count from that method's own band edges. The ions beyond the cell are added, as a second vibration that a point charge displaces, to the relaxation energies, Huang–Rhys factors, light, barriers and cross-sections. Cross-sections follow Alkauskas, Yan and Van de Walle (Phys. Rev. B 90, 075202), on each method's anharmonic curves. All take HSE06's electron–phonon coupling with the bands within 26 meV of the edge, uncorrected for the cell's charge, and a point charge's Sommerfeld factor at HSE06's harmonic mean mass. That analysis is by our own code. There is no spin–orbit coupling, dispersion term, vibrational entropy or narrowing of the gap by vibrations.", "lab_check": {"result": "This kind missed most of the marks that were set before it was compared with measurements. Only its levels passed. The figures are HSE06's, mostly for Si, Ge and GaN, and no gate oxide or silicon nitride was checked.", "levels": "Passed in HSE06 and DD-r²SCAN, and missed in the other two. 55 of 57 were found, and missed by 0.13 eV on average (10% of the gap), and by up to 0.67. DD-r²SCAN's missed by 0.13, HISS's by 0.18 and r²SCAN's by 0.28. Differences within a host missed by 0.14 eV, which is 90% of their mean size, though those over 0.2 eV had the right sign in 93% of pairs. The only three in oxides (Ga₂O₃ and ZnO) were all about 0.4 eV too shallow (34 to 71% of their depth). HSE06's gaps of GaN and AlN are 8% too narrow, and the other hybrids' 5 to 16% too wide. Oxides' gaps may be further off.", "relaxation_energies": "Missed. 20 were too large by 0.17 eV on average (53% of the measured mean), as an offset and not a factor, and the other hybrids' were larger still. In GaN about 0.07 eV of that comes from how the measured ones are defined. Changes within a host were good to 28%, and those over 0.1 eV had the right sign in 96% of pairs. Ten phonon energies were 37% too low, largely as they leave out the ions beyond the cell.", "light": "Missed. All 16 energies were too low, by 0.45 eV on average (17%; DD-r²SCAN's missed by 12% and HISS's by 11%) and by up to 1.3 in ZnO, though changes over 0.2 eV within a host all had the right sign. Ten widths in GaN were within 11% on average, but their order was unreliable.", "cross_sections": "Missed badly. 30 of 44 got a value. The 16 that release under three times their relaxation energy were off by a median factor of 10, and by up to 10⁵. The other 14 were off by a median factor of about 6,000, and by up to 10¹⁰ or more, nearly all too low, as were all 7 at attractive centres.", "barriers": "Missed. The cross-sections' own had a value for only 11, which missed by 0.02 eV on average, or as much as their size. Of the 16 classical barriers on the curves, 8 were under 0.1 eV, and the rest were 0.12 to 2.3 eV. So a high barrier or a small cross-section here doesn't show that the real capture is slow."}, "known_error": "A random sample, of 69 levels of 25 defects, was repeated in HSE06 in a cell about twice as large, at one k-point. In gaps over 2 eV the levels moved by 0.3% of the gap on average, the relaxation energies by 1.5% of their mean and the barriers by 5% of theirs. In narrower gaps those were 1.3%, 7% and 27%, the last mostly in a few cases. Cross-sections typically moved under twofold, but at worst by over 10⁵ (in Ge). By the later, fuller set of those repeats, about one in nine distances between the minima, and one in seven Huang–Rhys factors, moved by 10% or more. Searching 26 crossings in all coordinates changed their barriers by about 20% of their mean, and lowered 5 by over 0.1 eV. In a small cell, VASP's HSE06 repeated 172 sums of the two relaxation energies to 0.3% of their mean in the wider gaps, and to 0.5% in the narrower. In one more it ended in another electronic state, and was 55% higher. A barrier that rests on an extended curve is rough. Searching 61 defects again, with three times the random moves, found a lower state at 7 of their 183 stable charges (4%).", "definitions": "Q is the mass-weighted distance along the straight line from the higher charge's minimum (x = 0) to the lower's (x = 1). A charge's relaxation energy is its energy at the other's structure above its own minimum. Its phonon energy is from the cell's curvature along Q about that minimum, and its Huang–Rhys factor counts the phonons in its relaxation. A barrier on the curves is the least classical energy at which the two states meet, with the carrier at its band's edge. Tunnelling or a crossing off the line can make a real activation energy far lower, and a repulsive centre's field adds to it. Marcus's is (released − λ)²/4λ, for the mean relaxation energy λ, where the two are within twofold. A capture is inverted if it releases more than the final charge's relaxation energy. Light's energies are vertical ones, between the level and that band's edge. They're given where they lie in the gap and both charges keep the carrier on the defect, and don't show that it glows. A width is at half height, for a Gaussian. It takes one vibration along the line for all those in the cell, and so is narrower than they would give wherever soft and stiff ones both take part. A cross-section is for direct capture by many phonons alone, into one final structure, and is the coefficient over √(3kT/m), with the density-of-states mass. It leaves out capture through excited or hydrogen-like states, other vibrations, Auger capture and light, so a real one can be far larger. The carrier is taken to be in its band, though many oxides trap holes by themselves. A host's atom between the sites, with an empty site beside it, has sometimes just swung aside by about 1 Å, with its bonds whole. A small v is a vacancy.", "notes_with_values_in_HSE06_unless_they_name_another_method": ["Some of these results are doubtful; see the notes after them."], "band_gap_eV": {"HSE06": 1.35, "DD-r²SCAN": 1.35, "HISS": 1.72, "r²SCAN": 0.96}, "level_above_valence_band_eV": {"HSE06": 1.16, "DD-r²SCAN": 1.09, "HISS": 1.34, "r²SCAN": 0.92}, "distance_between_the_minima_u½Å": {"HSE06": 2.35, "DD-r²SCAN": 2.15, "HISS": 2.31, "r²SCAN": 2.03}, "longest_move_of_an_atom_Å": {"HSE06": 0.21, "DD-r²SCAN": 0.2, "HISS": 0.25, "r²SCAN": 0.16}, "part_of_each_relaxation_energy_from_ions_beyond_the_cell_eV": 0.01, "states": [{"charge": -2, "net_spin_μB": 0, "structure_in_HSE06": "One Si lies on a 4-fold site of As, with 3 Ga at 2.41 Å. A 4-fold site of Ga is empty, 2.53 Å from the Si.", "relaxation_energy_eV": {"HSE06": 0.15, "DD-r²SCAN": 0.14, "HISS": 0.19, "r²SCAN": 0.11}, "phonon_energy_meV": {"HSE06": 15, "DD-r²SCAN": 16, "HISS": 18, "r²SCAN": 15}, "Huang_Rhys_factor": {"HSE06": 9.2, "DD-r²SCAN": 8.2, "HISS": 10.0, "r²SCAN": 7.1}}, {"charge": -3, "net_spin_μB": 1, "structure_in_HSE06": "One Si lies on a 4-fold site of As, with 3 Ga at 2.38 Å. A 4-fold site of Ga is empty, 2.32 Å from the Si.", "relaxation_energy_eV": {"HSE06": 0.16, "DD-r²SCAN": 0.15, "HISS": 0.2, "r²SCAN": 0.13}, "phonon_energy_meV": {"HSE06": 15, "DD-r²SCAN": 16, "HISS": 17, "r²SCAN": 15}, "Huang_Rhys_factor": {"HSE06": 10.0, "DD-r²SCAN": 9.3, "HISS": 11.0, "r²SCAN": 7.9}}], "electron_capture": {"reaction": "Si_As–v_Ga(-2) + e⁻ → Si_As–v_Ga(-3)", "centre": "repulsive", "energy_released_eV": {"HSE06": 0.19, "DD-r²SCAN": 0.25, "HISS": 0.38, "r²SCAN": 0.04}, "barrier_rests_on_an_extended_curve_in": "HISS", "barrier_on_the_curves_eV": {"HSE06": 0.0, "DD-r²SCAN": 0.02, "HISS": 0.05, "r²SCAN": 0.01}, "Marcus's_barrier_eV": {"HSE06": 0.0, "DD-r²SCAN": 0.02, "HISS": 0.04, "r²SCAN": 0.01}, "emitted_light_eV": {"DD-r²SCAN": 0.1, "HISS": 0.18}, "its_width_at_0_K_eV": {"HISS": 0.14}, "absorbed_light_that_frees_the_carrier_eV": {"HSE06": 0.34, "DD-r²SCAN": 0.39, "HISS": 0.56, "r²SCAN": 0.16}, "doubts_on_the_cross_section": "The coupling along the line is very weak, as it is where symmetry forbids it, so other vibrations, or a band just past the edge, may carry the capture.", "direct_multiphonon_cross_section_at_300_K_cm²": {"HSE06": 1.2e-19, "DD-r²SCAN": 8.7e-20, "HISS": 3.9e-20, "r²SCAN": 2.7e-20}, "its_range_among_the_hybrids_in_decades": 0.5, "in_HSE06": {"coupling_eV_per_u½Å": 0.0003, "coupling_taken_at": "Si_As–v_Ga(-3)", "Sommerfeld_factor_at_300_K": 0.064, "coefficient_at_300_K_cm³_per_s": 5.7e-12, "cross_section_cm²": {"150 K": 7.5e-20, "450 K": 1.3e-19}, "its_activation_energy_near_300_K_eV": 0.01}}, "hole_capture": {"reaction": "Si_As–v_Ga(-3) + h⁺ → Si_As–v_Ga(-2)", "centre": "attractive", "energy_released_eV": {"HSE06": 1.16, "DD-r²SCAN": 1.09, "HISS": 1.34, "r²SCAN": 0.92}, "barrier_rests_on_an_extended_curve_in": "HSE06 and r²SCAN", "barrier_on_the_curves_eV": {"HSE06": "over 2.5", "DD-r²SCAN": "not found, as too few points count", "HISS": "not found, as the level stops moving", "r²SCAN": "1.5 to 2.4, by where the extension begins"}, "Marcus's_barrier_eV": {"HSE06": 1.63, "DD-r²SCAN": 1.56, "HISS": 1.71, "r²SCAN": 1.32}, "emitted_light_eV": {"HSE06": 1.01, "DD-r²SCAN": 0.96, "HISS": 1.15, "r²SCAN": 0.8}, "its_width_at_0_K_eV": {"HSE06": 0.11, "DD-r²SCAN": 0.11, "HISS": 0.13, "r²SCAN": 0.1}, "absorbed_light_that_frees_the_carrier_eV": {"HSE06": 1.32, "DD-r²SCAN": 1.25, "HISS": 1.54}, "doubts_on_the_cross_section": "In HSE06 the capture releases over three times its relaxation energy, where one vibration gives far too little, and other routes usually take over. An attractive centre often captures much faster through its hydrogen-like states.", "direct_multiphonon_cross_section_at_300_K_cm²": {"HSE06": "under 1e-24"}, "in_HSE06": {"coupling_eV_per_u½Å": 0.013, "coupling_taken_at": "Si_As–v_Ga(-2)", "Sommerfeld_factor_at_300_K": 13.0}}, "agreement_between_methods": {"the_level_lies": {"in the gap's upper half": "HSE06, DD-r²SCAN, HISS and r²SCAN"}, "the_electron's_capture_is": {"inverted": "HSE06, DD-r²SCAN and HISS", "not inverted": "r²SCAN"}, "the_hole's_capture_is": {"inverted": "HSE06, DD-r²SCAN, HISS and r²SCAN"}, "range_of_λ_among_the_hybrids_as_percent_of_its_mean": 29}, "atoms_in_HSE06": {"orbital_that_takes_the_carrier": "By Löwdin's projections at x = 0.5 and one k-point, which can make like atoms differ, it has 54% on Si1 (mostly p), and 6% on the half of the atoms that is furthest from the defect.", "bonds_and_near_distances_that_change_most_Å_from_-2_to_-3": ["As1–Si1 3.782 → 3.605", "As3–Si1 3.775 → 3.630", "As2–Si1 3.775 → 3.629", "Ga3–Si1 2.407 → 2.383", "Ga2–Si1 2.407 → 2.383", "Ga2–As6 2.447 → 2.470", "Ga3–As7 2.447 → 2.470", "Ga1–As4 2.449 → 2.472", "Ga3–As5 2.448 → 2.471"], "shortest_distances_between_a_vacancy's_neighbours_Å": ["As–As 3.55 → 3.52 (4.01 in the perfect crystal)", "As–As 3.55 → 3.52 (4.01 in the perfect crystal)", "As–As 3.58 → 3.55 (4.01 in the perfect crystal)", "As–Si 3.78 → 3.61 (4.01 in the perfect crystal)", "As–Si 3.77 → 3.63 (4.01 in the perfect crystal)", "As–Si 3.78 → 3.63 (4.01 in the perfect crystal)"], "columns": "atom | place at x = 0, in Å from the defect's middle | move to x = 1, in Å | moments at x = 0 and 1, in μB | Bader charges likewise", "nearest_atoms": ["Si1 | 0.73 0.73 0.73 | -0.13 -0.11 -0.13 | 0.00 0.51 | -0.11 -0.17", "As1 | -1.94 0.57 -1.94 | -0.01 -0.03 -0.01 | 0.00 0.02 | -0.67 -0.64", "As2 | 0.59 -1.93 -1.94 | -0.04 -0.02 -0.02 | 0.00 0.03 | -0.67 -0.64", "As3 | -1.94 -1.93 0.59 | -0.02 -0.02 -0.04 | 0.00 0.03 | -0.67 -0.64", "Ga1 | 2.04 -0.81 2.04 | -0.04 0.09 -0.04 | 0.00 0.04 | 0.66 0.62", "Ga2 | 2.03 2.03 -0.82 | -0.02 -0.02 0.09 | 0.00 0.04 | 0.66 0.62", "Ga3 | -0.82 2.03 2.03 | 0.09 -0.02 -0.02 | 0.00 0.04 | 0.66 0.62", "As4 | 3.52 -2.19 0.67 | -0.02 0.02 0.01 | 0.00 0.00 | -0.82 -0.83", "As5 | -2.19 3.52 0.66 | 0.02 -0.01 0.02 | 0.00 0.00 | -0.82 -0.83", "As6 | 3.53 0.67 -2.20 | -0.02 0.01 0.02 | 0.00 0.00 | -0.82 -0.83", "As7 | -2.20 0.67 3.53 | 0.02 0.01 -0.02 | 0.00 0.00 | -0.82 -0.83"]}, "curves_in_HSE06": {"columns": "x | Q in u½Å | the cell's energy in eV above its own minimum, of Si_As–v_Ga(-2) | of Si_As–v_Ga(-3). Brackets mark a point that the curve leaves out, as one charge's electrons are changing their state there or before it, and a dash one that wasn't obtained.", "points": ["-3.68 | -8.62 | 2.590 | –", "-2.76 | -6.47 | 1.409 | (2.062)", "-1.89 | -4.43 | 0.626 | (1.242)", "-1.00 | -2.34 | 0.162 | 0.602", "0.00 | 0.00 | 0.000 | 0.149", "0.25 | 0.59 | 0.009 | 0.083", "0.50 | 1.17 | 0.035 | 0.037", "0.75 | 1.76 | 0.076 | 0.009", "1.00 | 2.35 | 0.131 | 0.000", "1.98 | 4.64 | 0.469 | 0.133", "3.10 | 7.27 | 1.075 | 0.585", "4.29 | 10.07 | (1.986) | 1.384", "5.60 | 13.13 | (2.912) | 2.329"]}, "host_crystal": {"primitive_cell_Å": ["2.8340 -2.8341 0.0000", "-2.8340 0.0000 -2.8340", "2.8340 2.8341 0.0000"], "supercell_matrix": [[3, 6, 3], [3, 0, 3], [3, 0, -3]], "nearest_image_Å": 17, "means_over_directions_in_r²SCAN": {"optical_permittivity": 11.67, "static_permittivity": 13.6, "mean_longitudinal_optical_phonon_meV": 36}, "masses_of_one_band_and_valley_in_HSE06": {"electron": {"density_of_states": 0.061, "harmonic_mean": 0.061}, "hole": {"density_of_states": 0.58, "harmonic_mean": 0.13}}}, "notes_on_the_results": {"notes_with_values_in_HSE06_unless_they_name_another_method": ["In the search for starts this pair at -3 lay above its separated parts at every Fermi level, so there it isn't bound, and would last only while they can't move.", "In HISS the level stops moving along the line before it reaches the valence band. An excited state, which an extended curve may follow, or other motions could still take it there, so this doesn't show that holes are captured slowly.", "In this host bonds that should be equal can come out slightly unequal. "]}, "run_times": ["HSE06 relaxation and search for lower electronic states in our DFT code, 3 runs (215 atoms): 26 to 28 s each on one H100.", "HSE06 in our DFT code: both charges' relaxations, the points of both curves, and the searches for lower electronic states (215 atoms): 221 s on one H100.", "HSE06 relaxation of the perfect supercell, and band edges in the primitive cell, in our DFT code (216 atoms): 13 s on one H200.", "HSE06 electron–phonon couplings with the band edges in our DFT code (215 atoms): 181 s on one H100.", "DD-r²SCAN in our DFT code: both charges' relaxations, the points of both curves, and the searches for lower electronic states (215 atoms): 340 s on one H100.", "DD-r²SCAN relaxation of the perfect supercell, and band edges in the primitive cell, in our DFT code (216 atoms): 17 s on one H100.", "HISS in our DFT code: both charges' relaxations, the points of both curves, and the searches for lower electronic states (215 atoms): 317 s on one H100.", "HISS relaxation of the perfect supercell, and band edges in the primitive cell, in our DFT code (216 atoms): 24 s on one H100.", "r²SCAN in our DFT code: both charges' relaxations, the points of both curves, and the searches for lower electronic states (215 atoms): 2,464 s on 32 vCPUs (AMD EPYC 9755).", "r²SCAN relaxation of the perfect supercell, and band edges in the primitive cell, in our DFT code (216 atoms): 34 s on 32 vCPUs (AMD EPYC)."]}